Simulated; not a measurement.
{"formula": "CrFe6Ge", "space_group": "P4/mmm", "property": "Bader charges", "method": {"name": "r²SCAN, with Bader's analysis of the density", "program": "our DFT code", "known_error": "In our tests on over 100 crystals, our DFT code's and VASP's mean charges of an element differed by 0.01 e in the median, and by about 0.3 e at most, in perchlorates, where our DFT code's match a calculation with all the electrons."}, "notes": ["Sites are numbered by element in the order of the structure's list, and are given only where an element's atoms differ by 0.05 e or more.", "A Bader charge is not an oxidation state: in a salt it's usually smaller, and in an alloy it also counts how the atoms share the space.", "Our own script averages the atoms' charges, and gives any maximum of the density on a bond between two like atoms of a non-metal or metalloid to those atoms.", "Electrons between the atoms, as in an electride, count as an atom's unless the density has a maximum there.", "The remaining notes are on the crystal's structure and ground state.", "r²SCAN puts the magnetic metals Cr, Fe and Co too low in energy beside many of their compounds, so one that has been made can seem unstable, most of all where that element is among its competing phases.", "r²SCAN can give a metal moments that are too large, or that the real one lacks, and can choose the wrong order."], "values": {"mean_charges_e": {"Cr": 0.55, "Fe": -0.03, "Ge": -0.38}, "charges_of_unlike_sites_e": {"Fe1": 0.04, "Fe2": -0.01, "Fe3": -0.05}, "mean_basin_volumes_Å3": {"Cr": 10.9, "Fe": 11.7, "Ge": 14.5}}, "structure": {"cell": {"a": 4.116, "c": 5.65}, "sites": [["Cr", "1a", 0, 0, 0], ["Fe", "1b", 0, 0, 0.5], ["Fe", "1c", 0.5, 0.5, 0], ["Fe", "4i", 0, 0.5, 0.2493], ["Ge", "1d", 0.5, 0.5, 0.5]], "relaxed_in": "r²SCAN", "starting_structure": "a calculated one from the Open Quantum Materials Database"}, "ground_state": {"method": "r²SCAN", "program": "our DFT code", "energy_above_hull_meV_per_atom": 116, "magnetic_order": "ferrimagnetic"}, "run_times": {"this_property": ["Our DFT code, r²SCAN single point with Bader charges (8 atoms, 864 k-points, spin-polarised): 94 s on 4 vCPUs (AMD EPYC)."]}}